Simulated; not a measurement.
{"formula": "GaBO3", "space_group": "R-3c", "property": "relaxed structure and ground state", "method": {"name": "AM05", "program": "VASP 6.6.1", "in_general": "The crystal is relaxed with density functional theory in VASP, a plane-wave PAW code, using AM05, a GGA functional, with spin. DFT starts from a learned potential's guess (PET-MAD or PET-OMat) where that lies near the starting structure, and from the starting structure too where the guess goes far. A few collinear magnetic orders are tried wherever a moment survives, and the relaxation keeps the starting symmetry unless such an order lowers it. All this is at 0 K, for perfectly ordered crystals, without zero-point energy, spin–orbit coupling, a Hubbard U or long-range dispersion forces. VASP gives the energies, forces and stresses, and our own optimiser moves the atoms and the cell, with the stress corrected for the finite cutoff."}, "values": {"volume_Å3_per_atom": 8.65, "density_g_per_cm3": 4.93, "band_gap_eV": 4.17, "least_direct_gap_eV": 4.17, "magnetic_order": "none"}, "structure": {"cell": {"a": 4.589, "c": 14.232}, "sites": [["Ga", "6b", 0, 0, 0], ["B", "6a", 0, 0, 0.25], ["O", "18e", 0.3007, 0, 0.25]], "relaxed_in": "AM05", "starting_structure": "a measured one from the Crystallography Open Database", "before_relaxation": {"space_group": "R-3c", "cell": {"a": 4.566, "c": 14.176}, "sites": [["Ga", "6b", 0, 0, 0], ["B", "6a", 0, 0, 0.25], ["O", "18e", 0.302, 0, 0.25]]}}, "measured": ["Measured at 100 K: a = 4.566 Å and c = 14.176 Å (Wang et al., Crystals, 2015; COD 1520321). The relaxed volume is 1.4% larger. In the measured cell, the relaxed fractional coordinates put every atom within 0.01 Å of its measured place."], "notes_on_the_results": {"notes": ["Relaxed GaBO₃: space group R-3c, 10 atoms in the primitive cell, 8.65 Å³ per atom, 4.93 g/cm³", "Neighbours: Ga has 6 O at 2.00 Å [GaO₆ octahedron]. B has 3 O at 1.38 Å. O has 1 B at 1.38 Å and 2 Ga at 2.00 Å. The shortest Ga–Ga distance is 3.56 Å.", "Elemental O couldn't be calculated in AM05, so there is no formation energy.", "Magnetism: no moments survive from a start with parallel spins.", "Band gap (AM05): 4.17 eV, direct, at Γ."]}, "run_times": {"this_calculation": ["VASP, AM05 single point, 2 runs (10 atoms): 17 s (4×4×4 k-mesh, spin-polarised, light settings) and 23 s (245 k-points) on 16 vCPUs.", "The learned potential PET-OMat, finite-difference Hessian to precondition DFT's relaxation (10 atoms): 10 s on 4 vCPUs (AMD EPYC).", "VASP, AM05 relaxation (10 atoms, 4×4×4 k-mesh, 3 steps): 27 s on 16 vCPUs (Intel Xeon).", "VASP, AM05 single point with band energies (10 atoms, 100 k-points, bands at 104 k-points): 46 s on 16 vCPUs (AMD EPYC).", "Together these used 31 vCPU-minutes."]}}